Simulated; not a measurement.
{"formula": "LaPt2B", "space_group": "P6_222", "property": "phonon-limited electrical resistivity", "method": {"name": "Harmonic phonons and their coupling to the electrons by linear response in r²SCAN, without spin–orbit coupling, and then the Boltzmann equation, whose result our own script scales to the converged plasma energy", "program": "dft", "known_error": "In our tests it gave 0.35 to 1.6 times the measured resistivities of 37 compounds, and typically 0.85 times."}, "notes": ["The mesh of phonons stands for a supercell 11 Å wide. The electrons' smearing of 0.4 eV, with which the phonons were calculated, can hide a weak charge-density wave. For the sums over the Fermi surface, the phonons and their coupling were interpolated onto a much denser mesh.", "The resistivity that is given without an axis is the inverse of the conductivity's mean over directions, the mean free path is a mean too, and the plasma energy a root mean square.", "Spin–orbit coupling is left out, which may matter with Pt.", "In our tests on 20 superconductors, λ in r²SCAN was typically 1.5 times the value inferred from experiment."], "caution": "Some of these results are doubtful; see the notes after them.", "structure": {"cell": {"a": 5.553, "c": 7.978}, "sites": [["La", "3c", 0.5, 0, 0], ["Pt", "6i", 0.1544, 0.3088, 0], ["B", "3d", 0.5, 0, 0.5]], "relaxed_in": "r²SCAN", "starting_structure": "a measured one from the Crystallography Open Database"}, "values": {"resistivity_300K_microohm_cm": 49, "resistivity_by_axis_300K_microohm_cm": {"a": 60, "c": 36}, "resistivity_rise_300K_percent_per_K": 0.36, "resistivity_77K_microohm_cm": 9.7, "resistivity_of_8nm_wire_along_best_of_three_axes_300K_microohm_cm": 56, "current_weighted_mean_free_path_300K_nm": 6.3, "drude_lifetime_300K_fs": 14, "electronic_thermal_conductivity_by_wiedemann_franz_300K_W_per_m_K": 15, "plasma_energy_eV": 2.7, "plasma_energy_by_axis_eV": {"a": 2.5, "c": 3.2}, "root_mean_square_fermi_speed_1e6_m_per_s": 0.44, "states_of_both_spins_at_fermi_level_per_eV_per_atom": 0.26, "electron_phonon_coupling_lambda": 0.31, "transport_electron_phonon_coupling": 0.32, "phonon_energy_below_which_half_of_the_transport_coupling_lies_meV": 9.8, "phonon_energy_below_which_half_of_the_resistivity_at_77K_lies_meV": 8.1}, "ground_state": {"method": "r²SCAN", "program": "dft", "energy_above_hull_meV_per_atom": 0, "magnetic_order": "none"}, "notes_on_the_results": {"notes": ["In μΩ cm, the resistivity is 1207 times the transport coupling, λ_tr, over the square of the plasma energy in eV, times 0.94 for how fully 300 K excites the phonons, and times 0.99 for the rest: the current favours the states that scatter least, and the bands change within kT of the Fermi level. The rise with temperature and the value at 77 K are by Ziman's formula, which at 77 K lay 10 to 80% above the full Boltzmann equation in our tests.", "The wire is a square one along c, the best of three directions at right angles, whose walls scatter every electron diffusely. Wires in other directions may differ: in our two tests on cubic metals, they gave up to 7% more in NiAl, and about twice as much in ReO₃.", "The mean free path isn't scaled to the converged plasma energy, and its convergence with the mesh for the Fermi surface wasn't checked. With an eighth of the points on the mesh for the Fermi surface, the resistivity comes out 1% lower, and the wire's differs by 1%. The full mesh's density of states is within 3% of the converged one. The phonons' own mesh wasn't refined."]}, "run_times": {"this_property": ["r²SCAN single point, 2 runs (12 atoms): 9 s (48 k-points) and 33 s (567 k-points) on 4 vCPUs (Intel Xeon).", "r²SCAN relaxation (12 atoms, 245 k-points, 3 steps): 9 s on 16 vCPUs (AMD EPYC).", "r²SCAN DFPT electron–phonon coupling with its ground state, Boltzmann resistivity and Eliashberg equations (12 atoms, 6×6×6 k-mesh, 2×2×2 q-mesh, 16×16×16 fine k- and q-mesh): 30 min on 60 vCPUs (Intel Xeon).", "Together these used 30 vCPU-hours."]}}